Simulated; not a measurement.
{"formula": "KBaInBr6", "space_group": "P-31c", "property": "electric field gradients and quadrupole couplings", "method": {"name": "r²SCAN+rVV10", "program": "dft", "known_error": "In our tests on 74 crystals, 83 quadrupole couplings of various elements lay typically 10% from the measured ones, and within 25% four times in five, though small ones can be far off."}, "notes": ["The gradients are for atoms at rest. Vzz is the tensor's principal value of largest size. A coupling is the size of eQVzz/h, for the isotope's tabulated quadrupole moment Q (Stone, IAEA, INDC(NDS)-0833, 2021).", "Spin–orbit coupling is left out, which can move the gradients at and beside In. In our tests it moved some heavy elements' by next to nothing, and Bi's in Bi₂Se₃ by over half.", "The remaining notes are on the crystal's structure and ground state.", "The gap of a halide in r²SCAN+rVV10 is typically 25 to 35% too narrow, by our tests."], "structure": {"cell": {"a": 7.774, "c": 12.712}, "sites": [["K", "2b", 0, 0, 0], ["Ba", "2c", "1/3", "2/3", 0.25], ["In", "2d", "2/3", "1/3", 0.25], ["Br", "12i", 0.0515, 0.3859, 0.6264]], "relaxed_in": "r²SCAN+rVV10", "starting_structure": "a calculated one from the Alexandria database"}, "values": {"sites": {"K": {"Vzz_1e21_V_per_m2": 0.45, "asymmetry": 0.0, "isotope": "39K", "quadrupole_coupling_size_MHz": 0.656, "highest_NQR_line_MHz": 0.328}, "Ba": {"Vzz_1e21_V_per_m2": 6.47, "asymmetry": 0.0, "isotope": "137Ba", "quadrupole_coupling_size_MHz": 36.9, "highest_NQR_line_MHz": 18.5}, "In": {"Vzz_1e21_V_per_m2": -0.15, "asymmetry": 0.0, "isotope": "115In", "quadrupole_coupling_size_MHz": 2.79, "highest_NQR_line_MHz": 0.466}, "Br": {"Vzz_1e21_V_per_m2": 24.0, "asymmetry": 0.36, "Vzz_axis": "towards a neighbouring In", "isotope": "79Br", "quadrupole_coupling_size_MHz": 179, "highest_NQR_line_MHz": 91.5}}}, "ground_state": {"method": "r²SCAN+rVV10", "program": "dft", "energy_above_hull_meV_per_atom": 65, "magnetic_order": "none"}, "notes_on_the_results": {"notes": ["By Löwdin's projections, Br's p orbital along the axis of Vzz holds 1.68 electrons, and the two across it 1.89 each on average. These counts move charge from anions to cations, so they compare only between sites with like neighbours, and to about 0.03 electron. In our tests such counts followed large changes of a gradient, but not always those of about 10%."]}, "run_times": {"this_property": ["r²SCAN+rVV10 single point with electric field gradients (18 atoms, 75 k-points): 17 s on 16 vCPUs (Intel Xeon).", "r²SCAN+rVV10 single point (18 atoms, 75 k-points): 22 s on 16 vCPUs (Intel Xeon).", "Together these used 10 vCPU-minutes."]}}